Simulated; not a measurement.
{"step": "Al(C2H5)Br2* → AlBr2* + C2H5*", "face": "γ-TiAl(110)", "about": "Part of a network of reactions for the thermal atomic layer deposition of TiAl on itself. The slab was cut from the crystal at rev-vdW-DF2's lattice (a = 2.808, c = 4.064 Å), and is 8.4 Å thick, with its lowest 57% of atoms held and Al outermost. Its indices are those of the usual four-atom cell, whose a is √2 times that one. In rev-vdW-DF2 it had the lowest surface energy, by only 1 to 3%, of 8 endings of 5 low-index faces that aren't polar, each in its smallest cell, at chemical potentials midway between those of the film's equilibria with its two neighbouring solids. In rev-vdW-DF2's tests of this slab with Cl, CO and an adatom, a finer k-mesh than the energies' moved an energy of adsorption by up to 0.02 eV (1.3%), a wider cell (where the site was the same) by 0.02 eV (1.4%), and more held layers by 0.09 eV (6.0%), where the percentages are of those energies' mean size. The film is taken to be this form of the crystal, though it may grow in another, or be amorphous. The clean slab has no moment in rev-vdW-DF2, but r²SCAN+rVV10 has a magnetic state that is 5 meV an atom lower, which isn't used.", "method": "Plane-wave PAW DFT in our DFT code. rev-vdW-DF2 made the structures and vibrations, from starts that learned potentials proposed, and r²SCAN+rVV10, optB88-vdW and RPBE are single points on those structures. optB88-vdW is close kin to rev-vdW-DF2, so their agreement shows little, and RPBE has no dispersion, so it binds large fragments too weakly. A star marks what is adsorbed. Each fragment is alone in its cell on a clean face, where a film that grows is crowded and rough. Energies are electronic, with no zero-point energy unless they say so. The slab is Al48Ti36, with its lowest 48 atoms held, in a cell of 1.37 nm² by 27.5 Å, with a dipole correction. Its k-mesh is 2×2 shifted for structures and 3×3 for energies, which are extrapolated from a Gaussian smearing of 0.2 eV. Each energy had a search for lower electronic states. rev-vdW-DF2's also tested for a magnet, and the other methods have spin only where it found one. Wavenumbers are with the slab held still, so by the reduced mass the stretch of a bond to one of its atoms is too low, by up to about half where that atom is much the lighter. Reactants and products are each at their lowest found, and apart, from runs that aren't among those timed here. Free molecules and solids were relaxed in rev-vdW-DF2 too, in cells and meshes of their own, and each method has one cutoff for them and the slab. Atoms count as bonded within 1.22 times the sum of their covalent radii plus 0.1 Å, and hollows of different stacking aren't told apart.", "search": "The learned potential PET-MAD began 18 scans and 40 guesses with the bonds half made, and refined the lowest, which it also tried at 24 other places. Another learned potential climbed from 32 copies of the lowest tops. DFT tried 2 of the lowest paths, and a lower one may exist. Moves between sites and conformers are taken to be faster than the step. One calculator jumped between all these structures, which is the likely cause of any warning on its trajectory's energy.", "known_errors": ["Against 15 barriers of small molecules on Ru, Rh, Ir and NiAl, derived from measurements (three are those of functionals that match molecular beams, one of them RPBE), the mean absolute error was 0.41 eV (46% of the mean size) in rev-vdW-DF2, 0.50 (55%) in r²SCAN+rVV10, 0.35 (39%) in optB88-vdW and 0.16 (18%) in RPBE. On average rev-vdW-DF2 put the 7 from the gas 0.56 eV (77%) too low, the 5 splittings on the surface 0.29 eV (31%) too low and the 3 recombinations 0.28 eV (22%) too high. In rev-vdW-DF2, 29 differences between them of over 0.2 eV (0.87 on average) were 58% off, and 86% had the right sign. So rev-vdW-DF2 missed our pass mark (0.2 eV and 25%, with differences under 50% off and 85% right in sign). RPBE met it. Trends between faces are barely tested. No measured case had a halogen, a precursor or a large ligand, or was on Mo or a silicide.", "In all 26 whole reactions that were checked against tabulated enthalpies (of metal halides, carbonyls and RuO₄), all four methods put the way from the gaseous precursor to the film too far uphill, by a mean 1.6 to 1.9 eV a molecule (47% to 57% of the mean size). Their spread doesn't show this error, and how it's shared among the steps is unknown.", "A random 162 steps were searched again on PET-MAD alone, about three times as hard and from another seed. In rev-vdW-DF2 its top was over 0.1 eV lower (about 14% of a typical barrier) in 24, and that much higher in 11. Only 10 of the lower ones were converged saddles that lead to the products, and those were at most 0.5 eV lower.", "As a test of the program alone, VASP made r²SCAN+rVV10 single points on the same structures for 1099 steps of smaller fragments without spin. Its barriers differed from our DFT code's by a mean 0.004 eV (0.6% of their mean size), and by at most 0.03."], "outcome": "The top is a saddle that was converged on DFT's forces, with a negative curvature along its mode. DFT relaxations from its two sides gave the structures before and after it. Those could stop at 0.05 eV/Å, so either may be a shelf and no true minimum.", "top_above_the_reactants_eV": {"rev-vdW-DF2": 0.28, "r²SCAN+rVV10": 0.28, "optB88-vdW": 0.3, "RPBE": 0.33, "range": "0.05 eV, 17% of their mean size (0.02 eV without RPBE)"}, "top_above_the_free_molecule_eV": {"rev-vdW-DF2": -1.59, "r²SCAN+rVV10": -1.71, "optB88-vdW": -1.58, "RPBE": -0.6, "range": "1.11 eV, 81% of their mean size (0.13 eV without RPBE)", "signs": "agree"}, "reaction_energy_eV": {"rev-vdW-DF2": 0.23, "r²SCAN+rVV10": 0.26, "optB88-vdW": 0.23, "RPBE": 0.1, "range": "0.16 eV, 78% of their mean size (0.03 eV without RPBE)", "signs": "agree"}, "rates": {"about": "By transition-state theory, at kT/h over the highest in free energy of the top and the two sides, with no tunnelling, diffusion or count of equivalent paths. Where two fragments meet, a constant is per site, and is to be multiplied by both coverages. The adsorbate's atoms vibrate harmonically on a rigid slab, with imaginary modes and those under 50 cm⁻¹ raised to that, which understates the entropy of what is loosely bound.", "°C": [200, 300, 400], "forward": {"rev-vdW-DF2_zero_point_change_to_the_top_eV": -0.01, "rev-vdW-DF2_prefactor_over_the_top_at_300_°C_per_s": "1.8e+12", "log10_rate_constant_per_s": {"rev-vdW-DF2": [9.3, 9.8, 10.2], "r²SCAN+rVV10": [9.3, 9.8, 10.2], "optB88-vdW": [9.1, 9.7, 10.1], "RPBE": [8.8, 9.4, 9.8], "range": [0.5, 0.4, 0.4], "range_without_RPBE": [0.2, 0.1, 0.1]}}, "backward": {"rev-vdW-DF2_zero_point_change_to_the_top_eV": 0.0, "rev-vdW-DF2_prefactor_over_the_top_at_300_°C_per_s": "6.9e+11", "log10_rate_constant_per_s": {"rev-vdW-DF2": [11.2, 11.3, 11.4], "r²SCAN+rVV10": [11.5, 11.6, 11.6], "optB88-vdW": [11.1, 11.2, 11.3], "RPBE": [9.4, 9.8, 10.1], "range": [2.1, 1.8, 1.5], "range_without_RPBE": [0.4, 0.4, 0.3]}}, "from_the_gas": {"about": "Of an ideal gas that is trapped at every collision, and then either leaves or takes this step, on 15 sites a nm².", "collisions_per_site_and_s_at_10_Pa": [5500.0, 5000.0, 4600.0], "log10_chance_per_collision": {"rev-vdW-DF2": [0.0, 0.0, 0.0], "r²SCAN+rVV10": [0.0, 0.0, 0.0], "optB88-vdW": [0.0, 0.0, 0.0], "RPBE": [-0.2, -0.8, -1.4], "range": [0.2, 0.8, 1.4], "range_without_RPBE": [0.0, 0.0, 0.0]}}}, "in_rev-vdW-DF2": {"apart": {"Al(C2H5)Br2*": "Al to 4 Al and 1 Ti; Br to 1 Al (×2)", "AlBr2*": "Al to 4 Al and 1 Ti; Br to 1 Al (×2)", "C2H5*": "C to 1 Al"}, "along_the_path": {"before": {"eV_against_the_top_on_the_structures_mesh": -0.02, "parting_Al1–C4_Å": 2.29, "bonded": "Al to 4 Al and 1 Ti; Br to 1 Al (×2); C to 1 Al"}, "top": {"eV_against_the_top_on_the_structures_mesh": 0.0, "parting_Al1–C4_Å": 2.69, "bonded": "Al to 4 Al and 1 Ti; Br to 1 Al (×2); C to 1 Al"}, "after": {"eV_against_the_top_on_the_structures_mesh": -0.02, "parting_Al1–C4_Å": 3.19, "bonded": "Al to 4 Al and 1 Ti; Br to 1 Al (×2); C to 1 Al"}}, "at_the_top": {"bonds_to_the_slab_Å": {"Al1–Ti(s)": [2.62], "Al1–Al(s)": [2.68, 2.81, 2.88, 2.99], "Br2–Al(s)": [2.84], "Br3–Al(s)": [2.73], "C4–Al(s)": [2.09]}, "own_bonds_Å": {"Al1–Br2": 2.43, "Al1–Br3": 2.44, "C4–C7": 1.53}, "bader_charge_e": -1.44, "bader_charges_e": {"Al1": 0.89, "Br2": -0.78, "Br3": -0.8, "C4": -0.68, "C7": 0.03}, "work_function_eV": {"clean": 4.29, "with_it": 4.56}, "d_band_centre_of_the_bonded_atoms_when_clean_eV": 1.13, "largest_move_of_a_slab_atom_Å": 0.32, "wavenumbers_cm-1": "39i 29 47 51 81 83 91 123 127 178 214 241 313 331 390 547 881 939 968 1162 1210 1353 1368 1430 1441 2887 2909 2916 2970 2987", "structure_Å": "Al1 0.00 0.00 1.37; Br2 1.04 -1.71 2.74; Br3 -1.73 1.00 2.77; C4 1.92 1.59 2.36; H5 1.14 1.14 3.00; H6 1.70 2.67 2.45; C7 3.28 1.26 2.99; H8 3.30 1.50 4.06; H9 3.53 0.20 2.87; H10 4.09 1.84 2.50; Ti(s) -0.09 -0.08 -1.25; Al(s) 1.97 -1.52 0.06; Al(s) -2.19 -1.48 -0.03; Al(s) 2.04 1.36 0.29; Al(s) -2.22 1.33 0.10"}}, "notes": ["No barrier was sought between the gas and its adsorbed state."], "run_times": ["a search for a fragment's poses with the learned potential PET-MAD (94 atoms): 723 s on 16 vCPUs (Intel Xeon).", "a search for a step's saddles with the learned potential PET-MAD (94 atoms): 1,847 s on 16 vCPUs (AMD EPYC).", "rev-vdW-DF2 search for a saddle and its ends in our DFT code, with the learned potential PET-MAD choosing the steps, 2 runs (94 atoms): 221 to 283 s each on 16 vCPUs (AMD EPYC).", "rev-vdW-DF2 relaxation of a slab in our DFT code (84 atoms): 24 s on 16 vCPUs (AMD EPYC).", "rev-vdW-DF2 single point on a slab in our DFT code, with a search for lower electronic states, 3 runs (84 to 94 atoms): 22 to 651 s each on 16 vCPUs (AMD EPYC, Intel Xeon).", "r²SCAN+rVV10 single point on a slab in our DFT code, with a search for lower electronic states, 2 runs (84 to 94 atoms): 122 to 217 s each on 16 vCPUs (AMD EPYC).", "optB88-vdW single point on a slab in our DFT code, with a search for lower electronic states, 2 runs (84 to 94 atoms): 37 to 181 s each on 16 vCPUs (AMD EPYC, Intel Xeon).", "RPBE single point on a slab in our DFT code, with a search for lower electronic states, 2 runs (84 to 94 atoms): 27 to 43 s each on 16 vCPUs (AMD EPYC).", "searches for saddles and their ends with a learned potential, and not DFT (94 atoms): 30 s on one shared H100.", "rev-vdW-DF2 force constants of an adsorbate by finite differences in our DFT code, 2 runs (94 atoms): 427 to 437 s each on 16 vCPUs (AMD EPYC)."]}